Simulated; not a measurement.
{"formula": "LaNd5N6", "space_group": "C2/m", "property": "Bader charges", "method": {"name": "r²SCAN, with Bader's analysis of the density", "program": "our DFT code", "known_error": "In our tests on ten compounds of lanthanides with 4f in the core, our DFT code's charge on the lanthanide was 0.03 to 0.08 e higher than VASP's, and no other element's differed by more."}, "notes": ["A Bader charge is not an oxidation state: in a salt it's usually smaller, and in an alloy it also counts how the atoms share the space.", "Our own script averages the atoms' charges, and gives any maximum of the density on a bond between two like atoms of a non-metal or metalloid to those atoms.", "The remaining notes are on the crystal's structure and ground state.", "Nd is calculated as trivalent, with its 4f electrons held in the core, so their moment and levels are left out. Its PAW file is pslibrary's, regenerated with an added f projector that was set by agreement with VASP."], "caution": "The crystal's structure or ground state is in some doubt; see the notes after the results.", "values": {"mean_charges_e": {"La": 1.79, "Nd": 1.85, "N": -1.84}, "mean_basin_volumes_Å3": {"La": 19.3, "Nd": 17.8, "N": 16.7}}, "structure": {"cell": {"a": 6.345, "b": 10.99, "c": 6.343, "beta": 109.45}, "sites": [["La", "2a", 0, 0, 0], ["Nd", "2d", 0, 0.5, 0.5], ["Nd", "4g", 0, 0.3335, 0], ["Nd", "4h", 0, 0.1675, 0.5], ["N", "4i", 0.253, 0, 0.7494], ["N", "8j", 0.2477, 0.3318, 0.7483]], "relaxed_in": "r²SCAN", "starting_structure": "a calculated one from the Alexandria database"}, "ground_state": {"method": "r²SCAN", "program": "our DFT code", "energy_above_hull_meV_per_atom": 4, "magnetic_order_without_4f_moments": "none"}, "notes_on_the_results": {"notes": ["The remaining notes are on the crystal's structure and ground state.", "In r²SCAN, a gap as narrow as this crystal's is often half the real one, or less."]}, "run_times": {"this_property": ["Our DFT code, r²SCAN single point with Bader charges (12 atoms, 192 k-points): 32 s on 4 vCPUs (Intel Xeon)."]}}